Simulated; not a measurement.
{"formula": "Li5Pt2Si", "space_group": "P-4m2", "property": "optical response and colour of a metal", "method": {"name": "r²SCAN", "program": "dft", "known_error": "In our tests on 21 metals, its reflectance near 633 nm missed the measured one by 4 percentage points in the median, but by 19 to 28 in copper, TiN and AuAl₂, and in an earlier test by 38 in VN."}, "notes": ["The spectrum is that of independent particles, without local fields or spin–orbit coupling. The free electrons' damping isn't calculated, but taken as 0.1 eV. The transitions between bands are smeared by 0.1 eV, and their lifetimes, which would smooth peaks and dips, are left out.", "A reflectance is a flat surface's at normal incidence, and the colour is that of its mirror reflection in daylight. They and ε are means over polarisations. The film is free-standing and has that mean ε, and the sunlight is AM1.5G. The sphere is far smaller than the wavelength, and a value for a range is a mean over photon energy.", "The lowest plasmon is taken as the first energy at which ε₁ rises through zero with an ε₂ under 2, or under 5 if that zero is sharp. The strongest peak of energy loss can lie far higher. Over 8 eV ε₁ often grazes zero, so the plasmon can be many eV wide, and another zero could have counted. Its energy hasn't been tested against measurement."], "structure": {"cell": {"a": 4.305, "c": 5.746}, "sites": [["Li", "1a", 0, 0, 0], ["Li", "1b", 0.5, 0.5, 0], ["Li", "1c", 0.5, 0.5, 0.5], ["Li", "2g", 0, 0.5, 0.2331], ["Pt", "2g", 0, 0.5, 0.71], ["Si", "1d", 0, 0, 0.5]], "relaxed_in": "r²SCAN", "starting_structure": "a guess, made by putting other elements into another crystal's structure, and relaxing or resizing it with learned potentials"}, "values": {"unscreened_plasma_energy_of_free_electrons_eV": 4.76, "least_unscreened_plasma_energy_over_polarisations_eV": 3.67, "polarisation_of_plasmon_and_onset": "across c", "lowest_plasmon_eV": 12.61, "interband_onset_eV": null, "reflectance_percent": {"450 nm": 47, "550 nm": 61, "633 nm": 71, "650 nm": 72}, "permittivity_at_633_nm": {"ε1": -13, "ε2": 12}, "interband_ε2": {"0.5 eV": 93, "0.75 eV": 52, "1 eV": 33, "1.25 eV": 24, "1.5 eV": 24, "2 eV": 11, "3 eV": 9.1, "5 eV": 3.6}, "plasmonic_quality_−ε1/ε2_at_633_nm": 1.1, "colour_CIELAB": {"L*": 83, "a*": 5, "b*": 13, "C*": 14}, "sunlight_absorbed_by_an_opaque_piece_percent": 32, "daylight_through_a_10_nm_film_percent": 40, "width_of_hyperbolic_range_eV": 0.0, "absorption_of_a_small_sphere_in_water_um2_per_um3": {"400 to 700 nm": 26, "700 to 1350 nm": 4.0}, "mean_interband_ε2_from_800_to_2500_nm": 41}, "ground_state": {"method": "r²SCAN", "program": "dft", "energy_above_hull_meV_per_atom": 5, "magnetic_order": "none"}, "notes_on_the_results": {"notes": ["The free electrons' plasma energy is 4.76 eV (5.2 across c and 3.7 along c). The plasmon is given for light polarised across c, where the crystal conducts best. That polarisation's ε₁ first rises through zero at 6.98 eV, but with an ε₂ of 2.2 that is too damped to count as a plasmon. With such a loss a zero counts only if its width is under a fifth of its energy, and this one's width is 2.41 eV. The lowest zero that is sharp, or has little loss, is the plasmon at 12.61 eV.", "Up to 8 eV, the mean ε₂ of the transitions between bands has a local peak of 93 at 0.5 eV. For light polarised across c, the ε₂ of the transitions between bands is already over 1 at 0.3 eV, the lowest energy that is looked at, so no onset is given. A clear window, in which it stays under 1 just above the plasmon, is looked for only where the plasmon lies under 5 eV.", "Between 0.5 and 5 eV, a small sphere of it in water absorbs with its most prominent peak at 4.54 eV, where its cross-section for each volume is 112 μm² per μm³ and ε is −2.0 + 2.9i. The sphere's plasmon needs ε₁ near −3.5 and a small ε₂.", "From 5.11 eV to 5.86 eV, ε₁ is negative for one polarisation and positive for another, and that is the widest of several such stretches. But to count as hyperbolic it has to be larger in size than ε₂ in both, and no such range is 0.05 eV wide. Within that stretch it comes nearest at 5.56 eV, where ε is −1.0 + 4.2i across c and 1.0 + 4.0i along c."]}, "run_times": {"this_property": ["r²SCAN single point with independent-particle optics (8 atoms, 588 k-points, 294-point k-mesh for the optics, 74 bands, k·p interpolation between the k-points): 16 s on 4 vCPUs (AMD EPYC)."]}}